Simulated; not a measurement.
{"formula": "WNiPd4", "space_group": "C2/c", "property": "plasma frequency and Fermi velocity", "method": {"name": "r²SCAN", "program": "The DFT code and BoltzTraP2 26.3.1", "known_error": "In our tests on 28 metals, its plasma frequencies missed the measured ones by 13% in the median and were mostly too high, most of all in the magnets Fe and FeSn, at 1.7 and 2.6 times the measured."}, "notes": ["BoltzTraP2 interpolated the bands from 2452 irreducible k-points. The sums over the Fermi surface are at 300 K, without spin–orbit coupling. The plasma frequency is Drude's, unscreened. All electrons are taken to have one mean free path λ, which isn't calculated. Correlations that make electrons heavier are left out.", "These are the figures of the magnetic order that is given, and can change much with that order."], "caution": "The crystal's structure or ground state is in some doubt; see the notes after the results.", "structure": {"cell": {"a": 8.154, "b": 4.741, "c": 9.198, "beta": 106.75}, "sites": [["W", "4e", 0, 0.5846, 0.25], ["Ni", "4c", 0.25, 0.25, 0], ["Pd", "8f", 0.0795, 0.2585, 0.4969], ["Pd", "8f", 0.1696, 0.0729, 0.2502]], "relaxed_in": "r²SCAN", "starting_structure": "a calculated one from the Alexandria database"}, "values": {"plasma_frequency_eV": 3.19, "rms_fermi_velocity_1e5_m_per_s": 2.57, "resistivity_times_mean_free_path_1e-16_ohm_m2": 14.1, "lowest_plasma_frequency_eV": 2.58, "highest_plasma_frequency_eV": 3.74, "resistivity_times_mean_free_path_along_best_axis_1e-16_ohm_m2": 10.7, "resistivity_times_mean_free_path_along_worst_axis_1e-16_ohm_m2": 20.5, "spin_polarisation_of_current_percent": 4}, "ground_state": {"method": "r²SCAN", "program": "dft", "energy_above_hull_meV_per_atom": 104, "magnetic_order": "ferromagnetic", "kind_of_order_is_decided_in_this_method": false}, "notes_on_the_results": {"notes": ["The plasma frequency is 3.74 eV at 3° from a, 3.14 along b and 2.58 at 3° from the normal to the ab plane, with a root mean square of 3.19.", "The resistivity times λ is 10.7 × 10⁻¹⁶ Ω m² at 3° from a, 14.2 along b and 20.5 at 3° from the normal to the ab plane, with a harmonic mean of 14.1.", "The mean plasma frequency is 2.30 eV for the majority spin and 2.21 eV for the minority spin, which add in squares. In these sums the two spins have 0.34 and 0.50 states per eV and atom, with root-mean-square velocities of 2.90 and 2.31 × 10⁵ m/s. With one relaxation time, the current's spin polarisation is 4%, in favour of the majority spin.", "The remaining notes are on the crystal's structure and ground state.", "The magnetic order is undecided, since the lowest states are too close to rank with confidence. DFT often gives a metal weak moments that the real one lacks, so this one's may not be real.", "The moments vanish in a run with spin–orbit coupling, so the magnetic order that is given may exist only without it."]}, "run_times": {"this_property": ["r²SCAN single point with band energies, 14 runs (12 atoms, 576 k-points, spin-polarised): from 40 s to 2.2 min (both of those: bands at 320 k-points) on 16 vCPUs, summing to 19 min.", "BoltzTraP2, band interpolation and Boltzmann transport, 4 runs (12 atoms): from 4 s (15 bands, 141 irreducible k-points) to 29 s (16 bands, 2,452 irreducible k-points) on 4 vCPUs (Intel Xeon), summing to 47 s.", "Together these used 5.2 vCPU-hours."]}}